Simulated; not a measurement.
{"formula": "Sc6As2P3Te", "space_group": "C2/m", "property": "optical response and colour of a metal", "method": {"name": "r²SCAN", "program": "dft", "known_error": "In our tests on 21 metals, its reflectance near 633 nm missed the measured one by 4 percentage points in the median, but by 19 to 28 in copper, TiN and AuAl₂, and in an earlier test by 38 in VN."}, "notes": ["The spectrum is that of independent particles, without local fields or spin–orbit coupling. The free electrons' damping isn't calculated, but taken as 0.1 eV. The transitions between bands are smeared by 0.1 eV, and their lifetimes, which would smooth peaks and dips, are left out.", "A reflectance is a flat surface's at normal incidence, and the colour is that of its mirror reflection in daylight. They and ε are means over polarisations. The film is free-standing and has that mean ε, and the sunlight is AM1.5G. The sphere is far smaller than the wavelength, and a value for a range is a mean over photon energy.", "The lowest plasmon is taken as the first energy at which ε₁ rises through zero with an ε₂ under 2, or under 5 if that zero is sharp. The strongest peak of energy loss can lie far higher. Over 8 eV ε₁ often grazes zero, so the plasmon can be many eV wide, and another zero could have counted. Its energy hasn't been tested against measurement."], "values": {"unscreened_plasma_energy_of_free_electrons_eV": 3.2, "least_unscreened_plasma_energy_over_polarisations_eV": 2.94, "polarisation_of_plasmon_and_onset": "in the direction in which the crystal conducts best", "lowest_plasmon_eV": 17.45, "interband_onset_eV": 0.69, "reflectance_percent": {"450 nm": 38, "550 nm": 40, "633 nm": 39, "650 nm": 39}, "permittivity_at_633_nm": {"ε1": 9.9, "ε2": 12}, "interband_ε2": {"0.5 eV": 1.8, "0.75 eV": 2.0, "1 eV": 4.3, "1.25 eV": 8.8, "1.5 eV": 10, "2 eV": 12, "3 eV": 12, "5 eV": 9.0}, "colour_CIELAB": {"L*": 69, "a*": 0, "b*": 1, "C*": 1}, "sunlight_absorbed_by_an_opaque_piece_percent": 61, "daylight_through_a_10_nm_film_percent": 34, "width_of_hyperbolic_range_eV": 0.0, "absorption_of_a_small_sphere_in_water_um2_per_um3": {"400 to 700 nm": 12, "700 to 1350 nm": 4.6}, "mean_interband_ε2_from_800_to_2500_nm": 5.4}, "structure": {"cell": {"a": 16.842, "b": 3.851, "c": 7.758, "beta": 103.56}, "sites": [["Sc", "4i", 0.1665, 0, 0.0872], ["Sc", "4i", 0.1765, 0, 0.5845], ["Sc", "4i", 0.4988, 0, 0.7754], ["As", "4i", 0.3333, 0, 0.167], ["P", "2a", 0, 0, 0], ["P", "4i", 0.3354, 0, 0.6674], ["Te", "2c", 0, 0, 0.5]], "relaxed_in": "r²SCAN", "starting_structure": "a calculated one from the Alexandria database"}, "ground_state": {"method": "r²SCAN", "program": "dft", "energy_above_hull_meV_per_atom": 25, "magnetic_order": "none"}, "notes_on_the_results": {"notes": ["The free electrons' plasma energy is 3.20 eV (3.4 along b, 3.2 at 47° from a and 2.9 at 33° from c). The plasmon is given for light polarised in the direction in which the crystal conducts best. That polarisation's ε₁ first rises through zero at 0.79 eV, but with an ε₂ of 4.6 that is too damped to count as a plasmon. With such a loss a zero counts only if its width is under a fifth of its energy, and this one's width is 0.18 eV, which depends on the assumed damping. The lowest zero that is sharp, or has little loss, is the plasmon at 17.45 eV.", "Up to 8 eV, the mean ε₂ of the transitions between bands has a local peak of 13 at 3.3 eV. For light polarised in the direction in which the crystal conducts best, the ε₂ of the transitions between bands first reaches 1 at 0.69 eV. A clear window, in which it stays under 1 just above the plasmon, is looked for only where the plasmon lies under 5 eV.", "Between 0.5 and 5 eV, a small sphere of it in water absorbs with its most prominent peak at 0.72 eV, where its cross-section for each volume is 15 μm² per μm³ and ε is −3.2 + 4.4i for the polarisation that absorbs most. By 5 eV that cross-section has risen further, to 52. The sphere's plasmon needs ε₁ near −3.5 and a small ε₂.", "From 6.25 eV to 6.65 eV, ε₁ is negative for one polarisation and positive for another, and that is the widest of several such stretches. But to count as hyperbolic it has to be larger in size than ε₂ in both, and no such range is 0.05 eV wide. Within that stretch it comes nearest at 6.59 eV, where ε is −0.19 + 5.7i at 26° from a and 0.19 + 6.2i at 13° from c."]}, "run_times": {"this_property": ["r²SCAN single point with independent-particle optics (12 atoms, 288 k-points, 144-point k-mesh for the optics, 166 bands, k·p interpolation between the k-points): 65 s on 16 vCPUs (AMD EPYC)."]}}